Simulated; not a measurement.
{"material": "amorphous SiO₂/largely crystalline HfO₂ with an oxide layer of 75% Sn and 25% W", "family": "dipole layers between amorphous silica and largely crystalline hafnia", "design": {"dopant": "Sn", "codopant": "W", "share": 25}, "added_cations_1e14_per_cm2": {"Sn": 5.44, "W": 1.81}, "method": "Learned potentials made this structure. NEP89 quenched the two films, and PET-MAD relaxed them, and then, with every mass set to 25 u, melted the middle of the stack at 5000 K, held it at 3200 K for 4.5 ps, cooled it to 1400 K in 9 ps and then to 100 K, and relaxed it. r²SCAN at 500 eV (PAW, Γ point, dipole correction) then relaxed it for up to 12 steps, towards 0.12 eV/Å. Atoms tagged 0 stayed where the potentials put them, and those tagged 2 moved as one body. The undoped stacks' and crystalline oxides' values were calculated beforehand in the DFT code, with the same PAW files. A threshold shift is the vacuum step of a blank, which is the same stack with a layer of HfO₂, less this stack's.", "check_against_measurements": "This method missed its check: for six elements, differences between mean shifts were 0.32 V off, where 0.25 was allowed and predicting no change gives 0.44. That supports a large change's direction, and not its size. The other quantities are unchecked. No measured shift was compared for Sn. No measured shift was compared for W.", "limits": "There is no silicon channel, gate metal or fixed charge, and the layer was put at the interface by hand. The potentials have no explicit long-range electrostatics. PET-MAD's energies favour large dipoles more than r²SCAN's do, so it probably exaggerates differences between layers. The slab's free faces can set its gap. The melt's height is fixed by an assumed volume for each oxide, which the added thickness mostly repeats.", "note": "This is one small glass. Its step scatters from glass to glass by 0.6 to 1.2 V, depending on the layer, so only the mean of many is a prediction. A state's shares are as the DFT code divides it among the atoms, and another division would give other shares.", "zero_of_the_shifts": "The blank only adds HfO₂ to HfO₂, which should shift nothing, yet its vacuum step lies 0.26 ± 0.05 V from that of the stack with no layer, for an unknown cause. So the zero of these shifts is unsure by about that much, and those from the blank were mostly more negative than the measured ones. This layer's mean shift is negative from the blank and positive from the stack with no layer, so the calculation doesn't show which way it moves a threshold.", "threshold_shift_of_all_cells_V": {"mean": -0.111, "standard_error": 0.076, "cells": 116, "mean_from_the_stack_with_no_layer": 0.153}, "r2SCAN": {"vacuum_step_hafnia_less_silica_eV": -1.648, "slab_gap_eV": 2.953, "highest_filled_state_shares": {"Si": 0.01, "O": 0.96, "Hf": 0.01, "Sn": 0.01, "W": 0.0}, "lowest_empty_state_shares": {"Si": 0.0, "O": 0.39, "Hf": 0.05, "Sn": 0.0, "W": 0.56}, "threshold_shift_V": 0.276, "largest_force_left_eV_per_angstrom": 0.065, "dopants": {"Sn": {"effective_coordination_number": 4.8, "oxygen_bond_angstrom": 2.007, "share_of_its_oxygens_on_Si": 0.43, "share_of_its_oxygens_on_Hf": 0.57}, "W": {"effective_coordination_number": 5.03, "oxygen_bond_angstrom": 1.882, "share_of_its_oxygens_on_Si": 0.0, "share_of_its_oxygens_on_Hf": 0.82}}, "Si_O_Si_bridges": 42, "oxygens_on_one_Si": 12, "O_O_bonds": 0}, "structure_from_the_learned_potentials": {"cell_angstrom": [10.5, 10.5, 30.0], "elements": "Si Si Si O Si O Si O O O O Si Si Si Si O O Si O Si Si O O Si O Si O O Si O O Si O Si O Si Si O Si Si Si O O O O O O O O Si O O O O Si O O O O O O O O O O O O O O O O O O Hf Hf O O O O O O O O O Hf O O O O O O O O Hf O O O Hf O Hf O O Hf O Hf Hf Hf O O O Hf O O Hf Hf O O Hf O O Hf Hf O O O Hf Hf O O Hf Hf O Hf O O O O Hf Hf O O Hf O O Sn Sn O Sn O O O Sn O O W O O O O O W O Sn O O Sn O O O O", "tags": "10111100011101110101110110100110100001000111000001010100100100000101011121111211211122212221211122121122112222222211222211212111121121211212122111111111111111111111111111", "positions_angstrom": [[1.863, 4.384, 14.728], [4.583, 10.281, 6.306], [4.561, 6.152, 10.708], [1.419, 3.55, 13.408], [7.922, 6.638, 13.792], [8.104, 3.995, 10.302], [7.96, 3.932, 8.692], [3.571, 0.845, 5.549], [2.392, 4.998, 7.811], [3.127, 1.076, 12.612], [5.764, 6.925, 9.835], [8.759, 5.106, 11.299], [2.43, 1.911, 6.066], [4.762, 0.829, 12.571], [4.647, 3.105, 10.624], [2.849, 0.791, 10.013], [4.439, 0.126, 7.909], [2.398, 1.698, 11.297], [9.932, 1.533, 7.565], [0.19, 3.12, 12.443], [8.878, 9.917, 10.857], [4.743, 6.984, 12.069], [4.771, 2.489, 9.087], [9.355, 0.825, 13.677], [5.117, 4.632, 10.783], [3.667, 1.329, 8.711], [3.194, 6.303, 9.891], [2.744, 3.464, 5.637], [8.448, 7.494, 6.863], [6.902, 6.261, 14.979], [5.39, 0.751, 14.043], [3.612, 7.319, 6.594], [1.384, 5.885, 14.771], [7.721, 10.218, 6.125], [0.664, 5.128, 5.945], [2.115, 6.365, 8.642], [6.062, 6.389, 8.332], [9.458, 2.408, 13.243], [2.249, 4.91, 6.186], [8.604, 1.15, 8.419], [9.87, 1.815, 5.961], [3.058, 3.154, 10.98], [8.905, 6.47, 10.432], [10.058, 8.845, 10.454], [9.361, 3.34, 5.624], [0.924, 1.578, 5.496], [7.606, 2.42, 8.234], [9.434, 7.773, 8.141], [8.337, 8.736, 5.823], [9.912, 7.449, 9.637], [4.711, 6.505, 7.472], [5.365, 2.084, 11.668], [7.852, 10.403, 7.738], [7.463, 9.218, 10.548], [9.651, 4.77, 6.367], [9.295, 4.494, 7.94], [0.758, 6.589, 9.444], [6.132, 10.405, 5.78], [3.072, 6.178, 5.537], [0.819, 1.952, 11.482], [4.128, 8.732, 6.007], [7.008, 7.414, 7.557], [8.808, 6.131, 6.033], [6.715, 4.896, 8.322], [2.352, 7.602, 7.603], [9.047, 10.406, 12.397], [8.712, 0.802, 5.382], [4.981, 9.938, 11.81], [2.51, 1.845, 7.693], [8.992, 0.758, 9.926], [10.186, 4.451, 11.706], [3.48, 4.078, 15.06], [8.626, 1.642, 24.545], [2.93, 6.756, 20.58], [8.204, 10.306, 20.495], [9.515, 7.677, 18.98], [7.205, 1.233, 17.088], [8.596, 3.393, 22.59], [1.896, 1.53, 20.616], [9.766, 3.296, 19.008], [0.941, 8.628, 24.618], [4.423, 8.629, 20.847], [7.2, 1.52, 20.229], [2.744, 1.399, 16.71], [4.75, 5.131, 23.075], [8.629, 8.635, 24.554], [8.593, 10.382, 22.598], [1.931, 4.99, 20.554], [5.87, 3.384, 22.778], [3.38, 1.635, 24.557], [8.598, 6.893, 22.589], [4.396, 1.625, 21.006], [0.626, 6.887, 22.789], [3.061, 3.246, 20.518], [9.824, 8.786, 21.056], [4.45, 5.091, 20.901], [3.381, 8.626, 24.545], [7.34, 6.884, 24.171], [1.864, 8.618, 20.929], [10.006, 5.139, 23.076], [4.336, 3.252, 18.949], [4.141, 6.778, 18.989], [7.334, 3.388, 24.171], [3.346, 6.864, 22.597], [8.248, 6.853, 20.435], [3.236, 10.418, 20.471], [10.006, 8.634, 23.088], [3.34, 10.388, 22.6], [3.341, 3.375, 22.591], [3.379, 5.122, 24.551], [10.006, 1.636, 23.083], [0.939, 1.637, 24.613], [0.936, 5.136, 24.609], [7.337, 10.386, 24.179], [5.656, 8.581, 19.114], [8.273, 0.687, 14.904], [0.618, 3.386, 22.792], [2.09, 10.382, 24.188], [6.19, 8.632, 24.602], [0.619, 10.384, 22.805], [8.3, 3.418, 20.391], [3.274, 3.353, 17.112], [6.185, 5.135, 24.6], [10.203, 5.698, 17.284], [8.626, 5.143, 24.542], [0.582, 4.957, 18.847], [5.857, 1.719, 18.59], [4.673, 0.023, 19.007], [1.588, 10.073, 18.958], [2.089, 6.878, 24.182], [8.727, 10.278, 17.101], [6.9, 3.548, 18.83], [4.749, 1.636, 23.081], [9.722, 5.281, 20.643], [6.187, 1.641, 24.604], [9.688, 1.581, 20.921], [6.768, 6.837, 18.946], [4.757, 8.63, 23.078], [0.382, 1.57, 19.224], [5.865, 10.385, 22.794], [7.154, 8.614, 20.801], [2.09, 3.382, 24.18], [5.872, 6.88, 22.78], [7.187, 5.122, 20.752], [0.088, 7.006, 15.878], [6.443, 1.791, 15.314], [9.419, 6.804, 14.314], [1.092, 1.434, 15.768], [1.755, 3.144, 18.692], [4.694, 8.31, 17.274], [10.23, 1.188, 17.172], [6.143, 8.398, 11.747], [7.424, 8.039, 13.142], [2.495, 5.337, 17.55], [3.518, 6.928, 16.96], [1.242, 3.444, 15.942], [7.267, 9.746, 18.539], [6.46, 3.548, 14.478], [7.882, 5.482, 12.593], [0.343, 0.456, 14.274], [0.491, 8.648, 19.574], [4.98, 5.16, 17.177], [5.678, 5.126, 19.19], [1.975, 7.794, 16.615], [4.083, 6.612, 15.29], [5.419, 5.036, 15.201], [1.357, 7.042, 19.18], [9.668, 10.268, 19.048], [5.085, 2.395, 16.745], [9.701, 8.763, 16.396]]}, "structure_after_r2SCAN": {"cell_angstrom": [10.5, 10.5, 30.0], "elements": "Si Si Si O Si O Si O O O O Si Si Si Si O O Si O Si Si O O Si O Si O O Si O O Si O Si O Si Si O Si Si Si O O O O O O O O Si O O O O Si O O O O O O O O O O O O O O O O O O Hf Hf O O O O O O O O O Hf O O O O O O O O Hf O O O Hf O Hf O O Hf O Hf Hf Hf O O O Hf O O Hf Hf O O Hf O O Hf Hf O O O Hf Hf O O Hf Hf O Hf O O O O Hf Hf O O Hf O O Sn Sn O Sn O O O Sn O O W O O O O O W O Sn O O Sn O O O O", "tags": "10111100011101110101110110100110100001000111000001010100100100000101011121111211211122212221211122121122112222222211222211212111121121211212122111111111111111111111111111", "positions_angstrom": [[1.848, 4.206, 14.702], [4.583, 10.281, 6.306], [4.555, 6.142, 10.708], [1.426, 3.424, 13.356], [7.855, 6.562, 13.784], [8.098, 3.965, 10.299], [7.96, 3.932, 8.692], [3.571, 0.845, 5.549], [2.392, 4.998, 7.811], [3.089, 1.037, 12.599], [5.763, 6.908, 9.84], [8.731, 5.074, 11.304], [2.43, 1.911, 6.066], [4.722, 0.792, 12.557], [4.625, 3.09, 10.628], [2.855, 0.772, 10.005], [4.439, 0.126, 7.909], [2.371, 1.67, 11.281], [9.932, 1.533, 7.565], [0.157, 3.037, 12.432], [8.862, 9.878, 10.832], [4.732, 6.969, 12.073], [4.771, 2.489, 9.087], [9.338, 0.718, 13.669], [5.091, 4.616, 10.796], [3.667, 1.329, 8.711], [3.194, 6.306, 9.888], [2.744, 3.464, 5.637], [8.448, 7.494, 6.863], [6.841, 6.15, 14.966], [5.35, 0.673, 14.028], [3.612, 7.319, 6.594], [1.344, 5.697, 14.767], [7.721, 10.218, 6.125], [0.664, 5.128, 5.945], [2.115, 6.365, 8.642], [6.062, 6.389, 8.332], [9.464, 2.305, 13.268], [2.249, 4.91, 6.186], [8.604, 1.15, 8.419], [9.87, 1.815, 5.961], [3.033, 3.128, 10.975], [8.916, 6.434, 10.44], [10.052, 8.819, 10.447], [9.361, 3.34, 5.624], [0.924, 1.578, 5.496], [7.606, 2.42, 8.234], [9.434, 7.773, 8.141], [8.337, 8.736, 5.823], [9.909, 7.422, 9.633], [4.711, 6.505, 7.472], [5.325, 2.068, 11.687], [7.852, 10.403, 7.738], [7.453, 9.157, 10.54], [9.651, 4.77, 6.367], [9.295, 4.494, 7.94], [0.752, 6.563, 9.437], [6.132, 10.405, 5.78], [3.072, 6.178, 5.537], [0.782, 1.907, 11.427], [4.128, 8.732, 6.007], [7.008, 7.414, 7.557], [8.808, 6.131, 6.033], [6.715, 4.896, 8.322], [2.352, 7.602, 7.603], [8.999, 10.338, 12.379], [8.712, 0.802, 5.382], [4.968, 9.914, 11.775], [2.51, 1.845, 7.693], [8.973, 0.733, 9.925], [10.129, 4.399, 11.77], [3.465, 3.896, 15.032], [8.528, 1.418, 24.511], [2.868, 6.552, 20.544], [8.138, 10.072, 20.454], [9.456, 7.46, 18.951], [7.15, 1.012, 17.095], [8.497, 3.168, 22.557], [1.826, 1.309, 20.58], [9.708, 3.09, 18.974], [0.843, 8.404, 24.585], [4.32, 8.387, 20.802], [7.145, 1.294, 20.177], [2.726, 1.192, 16.69], [4.652, 4.906, 23.041], [8.531, 8.41, 24.521], [8.495, 10.157, 22.565], [1.866, 4.781, 20.504], [5.772, 3.159, 22.745], [3.282, 1.41, 24.523], [8.5, 6.668, 22.556], [4.318, 1.411, 20.964], [0.527, 6.662, 22.756], [2.979, 3.032, 20.482], [9.732, 8.558, 21.018], [4.377, 4.88, 20.871], [3.283, 8.401, 24.511], [7.241, 6.659, 24.138], [1.753, 8.399, 20.929], [9.908, 4.914, 23.042], [4.275, 3.056, 18.923], [4.08, 6.551, 18.951], [7.236, 3.164, 24.137], [3.248, 6.64, 22.563], [8.178, 6.634, 20.412], [3.165, 10.201, 20.438], [9.908, 8.409, 23.054], [3.242, 10.163, 22.566], [3.243, 3.15, 22.558], [3.281, 4.897, 24.517], [9.908, 1.412, 23.05], [0.841, 1.412, 24.58], [0.838, 4.912, 24.575], [7.239, 10.161, 24.145], [5.601, 8.368, 19.074], [8.255, 0.56, 14.893], [0.52, 3.162, 22.759], [1.992, 10.157, 24.155], [6.092, 8.407, 24.569], [0.521, 10.159, 22.771], [8.245, 3.2, 20.359], [3.235, 3.153, 17.074], [6.087, 4.91, 24.567], [10.152, 5.492, 17.246], [8.528, 4.918, 24.508], [0.533, 4.74, 18.798], [5.788, 1.518, 18.583], [4.634, -0.2, 19.005], [1.54, 9.841, 18.927], [1.991, 6.653, 24.148], [8.692, 10.066, 17.068], [6.837, 3.344, 18.82], [4.651, 1.411, 23.047], [9.643, 5.059, 20.62], [6.089, 1.416, 24.57], [9.611, 1.366, 20.884], [6.711, 6.607, 18.917], [4.659, 8.405, 23.045], [0.318, 1.364, 19.194], [5.767, 10.16, 22.761], [7.066, 8.394, 20.773], [1.992, 3.158, 24.146], [5.773, 6.656, 22.746], [7.115, 4.904, 20.737], [0.044, 6.809, 15.85], [6.438, 1.636, 15.324], [9.364, 6.668, 14.293], [1.078, 1.225, 15.746], [1.697, 2.927, 18.651], [4.623, 8.111, 17.251], [10.206, 0.984, 17.138], [6.132, 8.377, 11.755], [7.36, 7.996, 13.199], [2.445, 5.12, 17.514], [3.461, 6.722, 16.935], [1.226, 3.237, 15.896], [7.239, 9.473, 18.492], [6.525, 3.414, 14.548], [7.792, 5.453, 12.553], [0.314, 0.288, 14.244], [0.43, 8.426, 19.544], [4.946, 4.973, 17.16], [5.614, 4.915, 19.172], [1.927, 7.595, 16.59], [4.034, 6.414, 15.266], [5.406, 4.872, 15.198], [1.322, 6.841, 19.133], [9.618, 10.062, 19.01], [5.059, 2.219, 16.726], [9.701, 8.577, 16.366]]}, "run_times": ["melt and quench of 2 cells with the learned potential PET-MAD, 64 runs (170 atoms): 2,104 to 5,144 s each on 4 vCPUs (AMD EPYC, Intel Xeon).", "r²SCAN relaxation, 128 runs (170 atoms): 124 to 938 s each on 16 vCPUs (AMD EPYC, Intel Xeon).", "HSE06 single point, 3 runs (170 atoms): 432 to 1,078 s each on 16 vCPUs (AMD EPYC, Intel Xeon)."]}